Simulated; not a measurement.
{"material": "amorphous SiO₂/largely crystalline HfO₂ with an oxide layer of 75% U and 25% Al", "family": "dipole layers between amorphous silica and largely crystalline hafnia", "design": {"dopant": "U", "codopant": "Al", "share": 25}, "added_cations_1e14_per_cm2": {"Al": 1.81, "U": 5.44}, "method": "Learned potentials made this structure. NEP89 quenched the two films, and PET-MAD relaxed them, and then, with every mass set to 25 u, melted the middle of the stack at 5000 K, held it at 3200 K for 4.5 ps, cooled it to 1400 K in 9 ps and then to 100 K, and relaxed it. r²SCAN at 500 eV (PAW, Γ point, dipole correction) then relaxed it for up to 12 steps, towards 0.12 eV/Å. Atoms tagged 0 stayed where the potentials put them, and those tagged 2 moved as one body. The undoped stacks' and crystalline oxides' values were calculated beforehand in the DFT code, with the same PAW files. A threshold shift is the vacuum step of a blank, which is the same stack with a layer of HfO₂, less this stack's.", "check_against_measurements": "This method missed its check: for six elements, differences between mean shifts were 0.32 V off, where 0.25 was allowed and predicting no change gives 0.44. That supports a large change's direction, and not its size. The other quantities are unchecked. Measured with Al alone, in other stacks: +40 mV for each 10¹⁴/cm² (Suarez-Segovia et al., IEEE Electron Device Letters), and +0.12 V for 0.56 nm of its oxide (Zheng et al., IEEE Transactions on Electron Devices, 2022). No measured shift was compared for U.", "limits": "There is no silicon channel, gate metal or fixed charge, and the layer was put at the interface by hand. The potentials have no explicit long-range electrostatics. PET-MAD's energies favour large dipoles more than r²SCAN's do, so it probably exaggerates differences between layers. The slab's free faces can set its gap. The melt's height is fixed by an assumed volume for each oxide, which the added thickness mostly repeats.", "note": "This is one small glass. Its step scatters from glass to glass by 0.6 to 1.2 V, depending on the layer, so only the mean of many is a prediction. A state's shares are as the DFT code divides it among the atoms, and another division would give other shares.", "zero_of_the_shifts": "The blank only adds HfO₂ to HfO₂, which should shift nothing, yet its vacuum step lies 0.26 ± 0.05 V from that of the stack with no layer, for an unknown cause. So the zero of these shifts is unsure by about that much, and those from the blank were mostly more negative than the measured ones. This layer's mean shift is negative from the blank and positive from the stack with no layer, so the calculation doesn't show which way it moves a threshold.", "threshold_shift_of_all_cells_V": {"mean": -0.113, "standard_error": 0.063, "cells": 118, "mean_from_the_stack_with_no_layer": 0.161}, "r2SCAN": {"vacuum_step_hafnia_less_silica_eV": -1.804, "slab_gap_eV": 1.712, "highest_filled_state_shares": {"O": 0.93, "Si": 0.03, "Hf": 0.0, "U": 0.04, "Al": 0.0}, "lowest_empty_state_shares": {"O": 0.11, "Si": 0.0, "Hf": 0.01, "U": 0.88, "Al": 0.0}, "threshold_shift_V": 0.127, "largest_force_left_eV_per_angstrom": 0.305, "dopants": {"Al": {"effective_coordination_number": 3.93, "oxygen_bond_angstrom": 1.774, "share_of_its_oxygens_on_Si": 0.38, "share_of_its_oxygens_on_Hf": 0.12}, "U": {"effective_coordination_number": 4.73, "oxygen_bond_angstrom": 2.036, "share_of_its_oxygens_on_Si": 0.22, "share_of_its_oxygens_on_Hf": 0.44}}, "Si_O_Si_bridges": 43, "oxygens_on_one_Si": 10, "O_O_bonds": 0}, "structure_from_the_learned_potentials": {"cell_angstrom": [10.5, 10.5, 30.0], "elements": "O O O O Si O O Si Si Si O O Si O O O O Si Si O O O O O Si Si O Si O O O O O Si Si Si O Si Si Si Si O O O O O O Si O O O O O O O O O O Si Si Si O O Si O O Si O O O Si O O O Hf O O Hf O O O Hf O O Hf O Hf Hf O O O O Hf Hf Hf O O O Hf Hf O O O O O O O Hf Hf Hf Hf O O Hf Hf O O O O Hf O O Hf Hf O Hf O Hf O O O Hf O O O O O O Hf O O O O O O U O O O O Al U U O O O U O O O Al O O O O U O O O O O O U", "tags": "01001011111001110110111010011010100000000111001001101010000100000110111021211212122221222112111221122222221111111222111112112112121212122222121111111111111111111111111111111", "positions_angstrom": [[6.782, 2.084, 7.445], [9.867, 8.144, 10.344], [2.41, 1.189, 8.243], [6.141, 0.869, 5.206], [1.418, 6.018, 12.054], [6.708, 7.78, 6.474], [6.475, 7.436, 12.987], [10.472, 1.922, 10.928], [10.218, 4.882, 9.729], [7.066, 8.461, 11.935], [0.486, 7.287, 12.502], [4.824, 8.987, 5.326], [7.979, 6.825, 6.892], [5.523, 1.515, 12.439], [4.842, 6.086, 9.887], [2.489, 2.525, 16.955], [10.348, 5.186, 8.127], [2.488, 0.471, 9.723], [8.618, 7.248, 9.78], [9.706, 1.882, 7.848], [1.458, 1.356, 10.621], [7.16, 7.782, 15.61], [8.853, 5.678, 10.118], [5.014, 4.557, 7.642], [5.374, 0.567, 11.135], [10.426, 5.354, 6.512], [1.465, 5.712, 6.06], [1.75, 5.216, 14.84], [2.084, 9.435, 9.318], [2.702, 5.34, 8.338], [10.165, 3.343, 10.218], [10.083, 3.88, 5.955], [0.685, 4.466, 15.812], [9.359, 0.531, 8.682], [7.016, 2.098, 5.832], [4.957, 0.007, 5.934], [5.346, 5.989, 5.384], [6.513, 0.741, 8.302], [1.21, 9.049, 7.966], [5.143, 7.518, 5.994], [9.977, 2.309, 6.301], [7.288, 7.744, 10.503], [0.374, 9.848, 12.333], [2.209, 8.668, 16.975], [9.336, 6.486, 6.016], [7.905, 10.429, 8.321], [3.845, 0.394, 10.595], [2.366, 6.455, 7.211], [0.948, 1.643, 5.966], [6.075, 9.68, 11.589], [6.13, 1.149, 9.812], [7.331, 5.355, 7.081], [0.904, 5.508, 10.613], [8.602, 1.874, 5.492], [3.847, 4.021, 10.336], [1.222, 7.476, 7.756], [6.362, 3.542, 5.432], [3.753, 7.246, 6.857], [2.174, 0.802, 6.646], [4.266, 5.387, 11.296], [5.979, 4.816, 6.362], [10.334, 9.829, 8.241], [5.356, 10.391, 7.531], [4.13, 4.898, 8.959], [1.809, 9.721, 6.618], [5.166, 5.099, 12.583], [5.559, 1.345, 14.08], [3.577, 0.885, 5.826], [9.421, 0.875, 10.249], [9.25, 9.606, 21.004], [10.093, 8.491, 11.905], [8.545, 7.534, 8.212], [7.557, 5.657, 22.968], [2.17, 4.232, 20.902], [2.305, 6.776, 23.265], [6.814, 2.159, 14.821], [5.825, 4.354, 20.974], [9.307, 1.524, 23.266], [7.533, 6.809, 19.106], [7.554, 8.183, 22.776], [2.482, 6.029, 17.499], [4.055, 4.192, 24.365], [4.047, 2.935, 22.782], [5.805, 8.148, 24.728], [2.304, 1.527, 23.266], [6.274, 0.851, 17.265], [5.807, 6.774, 23.26], [4.054, 9.441, 24.362], [2.308, 5.342, 24.794], [8.625, 4.96, 17.166], [9.307, 7.122, 21.117], [0.552, 8.182, 22.778], [7.609, 8.281, 20.581], [2.306, 0.464, 19.514], [4.056, 3.15, 20.672], [5.808, 5.34, 24.788], [0.553, 2.933, 22.783], [5.898, 9.548, 20.727], [5.744, 0.54, 19.324], [5.806, 1.525, 23.264], [9.306, 2.897, 24.736], [2.303, 8.149, 24.734], [5.805, 0.089, 24.791], [2.306, 0.091, 24.792], [4.055, 0.41, 22.972], [7.555, 2.932, 22.78], [5.776, 1.784, 21.083], [0.641, 2.976, 17.062], [7.495, 3.184, 20.6], [0.43, 3.196, 20.56], [4.094, 8.482, 20.705], [5.27, 6.2, 17.123], [7.791, 9.601, 18.859], [0.555, 9.438, 24.363], [7.556, 9.437, 24.361], [9.306, 0.087, 24.793], [9.976, 7.364, 17.021], [2.326, 7.032, 21.14], [5.822, 7.034, 21.074], [9.271, 0.414, 19.524], [5.298, 3.468, 16.61], [7.556, 0.408, 22.974], [2.345, 5.705, 19.511], [5.744, 5.692, 19.373], [9.304, 8.146, 24.731], [0.514, 8.425, 20.732], [0.732, 4.401, 18.706], [7.557, 4.191, 24.361], [2.305, 9.56, 20.98], [9.304, 5.34, 24.79], [2.234, 1.739, 21.081], [0.556, 4.189, 24.367], [7.584, 1.648, 19.29], [5.804, 2.9, 24.732], [9.361, 1.816, 21.116], [0.556, 0.406, 22.973], [0.557, 5.655, 22.974], [2.304, 2.899, 24.738], [9.307, 6.774, 23.261], [4.047, 8.185, 22.778], [8.55, 10.419, 15.43], [4.054, 5.659, 22.973], [0.48, 1.832, 18.987], [0.538, 9.84, 19.18], [0.412, 9.34, 15.004], [7.118, 2.962, 16.766], [1.293, 4.967, 13.282], [5.853, 10.295, 14.493], [5.182, 8.93, 16.968], [4.041, 7.099, 19.235], [0.818, 7.972, 16.051], [5.805, 6.098, 14.461], [6.955, 9.602, 16.186], [4.16, 1.872, 14.661], [0.6, 6.964, 19.298], [4.4, 7.283, 14.701], [3.755, 7.443, 16.982], [3.253, 4.619, 15.088], [10.201, 1.913, 12.544], [8.921, 2.414, 16.985], [3.697, 3.069, 15.813], [7.112, 4.881, 14.793], [6.851, 4.044, 18.741], [4.051, 1.756, 19.217], [0.327, 1.644, 15.402], [10.375, 0.424, 14.016], [2.993, 6.291, 11.803], [3.96, 9.814, 19.117], [8.593, 8.843, 12.512], [9.209, 4.308, 20.276], [4.018, 4.562, 19.216], [1.709, 6.81, 15.124], [9.508, 5.979, 18.437]]}, "structure_after_r2SCAN": {"cell_angstrom": [10.5, 10.5, 30.0], "elements": "O O O O Si O O Si Si Si O O Si O O O O Si Si O O O O O Si Si O Si O O O O O Si Si Si O Si Si Si Si O O O O O O Si O O O O O O O O O O Si Si Si O O Si O O Si O O O Si O O O Hf O O Hf O O O Hf O O Hf O Hf Hf O O O O Hf Hf Hf O O O Hf Hf O O O O O O O Hf Hf Hf Hf O O Hf Hf O O O O Hf O O Hf Hf O Hf O Hf O O O Hf O O O O O O Hf O O O O O O U O O O O Al U U O O O U O O O Al O O O O U O O O O O O U", "tags": "01001011111001110110111010011010100000000111001001101010000100000110111021211212122221222112111221122222221111111222111112112112121212122222121111111111111111111111111111111", "positions_angstrom": [[6.782, 2.084, 7.445], [9.829, 8.22, 10.285], [2.41, 1.189, 8.243], [6.141, 0.869, 5.206], [1.454, 6.112, 11.858], [6.708, 7.78, 6.474], [6.531, 7.49, 13.028], [10.439, 1.95, 10.937], [10.204, 4.908, 9.71], [7.05, 8.518, 11.923], [0.527, 7.354, 12.357], [4.824, 8.987, 5.326], [7.979, 6.825, 6.892], [5.295, 1.633, 12.354], [4.888, 6.082, 9.856], [2.001, 2.695, 16.855], [10.348, 5.186, 8.127], [2.44, 0.473, 9.719], [8.597, 7.277, 9.778], [9.706, 1.882, 7.848], [1.424, 1.384, 10.61], [6.804, 8.006, 15.614], [8.858, 5.72, 10.151], [5.014, 4.557, 7.642], [5.313, 0.601, 11.104], [10.426, 5.354, 6.512], [1.465, 5.712, 6.06], [1.52, 5.24, 14.589], [2.057, 9.43, 9.333], [2.702, 5.34, 8.338], [10.164, 3.391, 10.257], [10.083, 3.88, 5.955], [0.385, 4.385, 15.332], [9.359, 0.531, 8.682], [7.016, 2.098, 5.832], [4.957, 0.007, 5.934], [5.346, 5.989, 5.384], [6.513, 0.741, 8.302], [1.21, 9.049, 7.966], [5.143, 7.518, 5.994], [9.977, 2.309, 6.301], [7.261, 7.777, 10.51], [0.374, 9.92, 12.303], [1.607, 8.678, 16.741], [9.336, 6.486, 6.016], [7.905, 10.429, 8.321], [3.81, 0.362, 10.563], [2.366, 6.455, 7.211], [0.948, 1.643, 5.966], [6.073, 9.769, 11.656], [6.115, 1.155, 9.81], [7.331, 5.355, 7.081], [0.951, 5.61, 10.432], [8.602, 1.874, 5.492], [3.837, 4.047, 10.348], [1.222, 7.476, 7.756], [6.362, 3.542, 5.432], [3.753, 7.246, 6.857], [2.174, 0.802, 6.646], [4.279, 5.42, 11.255], [5.979, 4.816, 6.362], [10.334, 9.829, 8.241], [5.356, 10.391, 7.531], [4.13, 4.898, 8.959], [1.809, 9.721, 6.618], [5.153, 5.143, 12.572], [5.155, 1.541, 13.972], [3.577, 0.885, 5.826], [9.398, 0.899, 10.245], [8.735, 9.868, 20.56], [10.131, 8.571, 11.819], [8.545, 7.534, 8.212], [7.048, 5.921, 22.603], [1.747, 4.508, 20.653], [1.796, 7.04, 22.9], [6.426, 2.33, 14.71], [5.365, 4.599, 20.565], [8.798, 1.789, 22.901], [7.068, 7.16, 18.704], [7.046, 8.448, 22.411], [2.025, 6.1, 17.192], [3.546, 4.457, 24.0], [3.538, 3.2, 22.417], [5.297, 8.413, 24.363], [1.796, 1.792, 22.901], [5.704, 0.977, 16.959], [5.298, 7.039, 22.895], [3.546, 9.706, 23.998], [1.799, 5.606, 24.43], [8.808, 4.485, 17.031], [8.767, 7.352, 20.716], [0.044, 8.447, 22.414], [7.098, 8.575, 20.222], [1.797, 0.743, 19.092], [3.583, 3.438, 20.336], [5.3, 5.605, 24.423], [0.045, 3.198, 22.419], [5.377, 9.804, 20.429], [5.214, 0.787, 19.056], [5.298, 1.79, 22.9], [8.798, 3.162, 24.371], [1.794, 8.414, 24.369], [5.297, 0.354, 24.426], [1.798, 0.356, 24.427], [3.546, 0.675, 22.608], [7.046, 3.197, 22.416], [5.322, 2.048, 20.763], [0.062, 3.048, 16.691], [7.016, 3.462, 20.304], [0.045, 3.402, 20.272], [3.551, 8.742, 20.329], [4.866, 6.333, 16.806], [7.198, 9.945, 18.5], [0.047, 9.702, 23.998], [7.048, 9.702, 23.996], [8.798, 0.352, 24.428], [9.407, 7.091, 16.774], [1.858, 7.325, 20.787], [5.313, 7.286, 20.678], [8.772, 0.727, 19.096], [4.973, 3.552, 16.624], [7.048, 0.672, 22.609], [1.837, 5.95, 19.22], [5.268, 5.994, 18.985], [8.796, 8.411, 24.366], [-0.003, 8.679, 20.318], [0.279, 4.632, 18.545], [7.049, 4.456, 23.996], [1.763, 9.832, 20.554], [8.796, 5.605, 24.425], [1.695, 2.0, 20.701], [0.048, 4.454, 24.003], [6.995, 2.054, 18.857], [5.296, 3.165, 24.368], [8.818, 2.062, 20.724], [0.048, 0.671, 22.608], [0.049, 5.92, 22.61], [1.796, 3.164, 24.373], [8.799, 7.038, 22.896], [3.538, 8.45, 22.414], [8.015, 10.564, 14.871], [3.546, 5.923, 22.608], [-0.034, 2.075, 18.678], [-0.002, 10.098, 18.763], [-0.245, 9.166, 14.852], [6.831, 3.076, 16.622], [1.295, 4.992, 13.005], [5.345, 10.467, 14.397], [4.544, 9.044, 16.631], [3.532, 7.385, 18.824], [0.255, 7.84, 15.876], [5.612, 6.185, 14.426], [6.42, 9.789, 16.035], [3.79, 2.11, 14.564], [0.106, 7.162, 18.983], [4.162, 7.327, 14.371], [3.212, 7.519, 16.579], [3.026, 4.777, 15.032], [10.055, 1.938, 12.534], [8.464, 2.047, 16.766], [3.322, 3.208, 15.816], [6.918, 5.014, 15.015], [6.76, 4.6, 18.441], [3.577, 2.039, 18.923], [0.035, 1.491, 15.308], [9.834, 0.323, 13.884], [3.036, 6.391, 11.7], [3.477, 10.113, 18.781], [8.605, 8.945, 12.433], [8.782, 4.592, 20.148], [3.562, 4.842, 18.906], [1.327, 6.826, 14.926], [8.92, 5.956, 18.38]]}, "run_times": ["melt and quench of 2 cells with the learned potential PET-MAD, 64 runs (173 atoms): 2,999 to 6,741 s each on 4 vCPUs (AMD EPYC, Intel Xeon).", "r²SCAN relaxation, 126 runs (173 atoms): 633 to 6,068 s each on 16 vCPUs (AMD EPYC, Intel Xeon).", "HSE06 single point, 4 runs (173 atoms): 687 to 966 s each on 16 vCPUs (AMD EPYC, Intel Xeon)."]}